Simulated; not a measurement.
{"material": "amorphous SiO₂/largely crystalline HfO₂ with an oxide layer of Pm", "family": "dipole layers between amorphous silica and largely crystalline hafnia", "design": {"dopant": "Pm", "codopant": null, "share": 50}, "added_cations_1e14_per_cm2": {"Pm": 7.26}, "method": "Learned potentials made this structure. NEP89 quenched the two films, and PET-MAD relaxed them, and then, with every mass set to 25 u, melted the middle of the stack at 5000 K, held it at 3200 K for 4.5 ps, cooled it to 1400 K in 9 ps and then to 100 K, and relaxed it. r²SCAN in our DFT code at 500 eV (PAW, Γ point, dipole correction) then relaxed it for up to 12 steps, towards 0.12 eV/Å. Atoms tagged 0 stayed where the potentials put them, and those tagged 2 moved as one body. The undoped stacks' and crystalline oxides' values were calculated beforehand in our DFT code, with the same PAW files. A threshold shift is the vacuum step of a blank, which is the same stack with a layer of HfO₂, less this stack's. The learned potential is poor for open 4f shells, so it melted La in place of Pm, and only the DFT relaxation tells the two apart. There Pm is trivalent, with its 4f electrons held in the core, so their levels are left out of the gap.", "check_against_measurements": "This method missed its check: for six elements, differences between mean shifts were 0.32 V off, where 0.25 was allowed and predicting no change gives 0.44. That supports a large change's direction, and not its size. The other quantities are unchecked. No measured shift was compared for Pm.", "limits": "There is no silicon channel, gate metal or fixed charge, and the layer was put at the interface by hand. The potentials have no explicit long-range electrostatics. PET-MAD's energies favour large dipoles more than r²SCAN's do, so it probably exaggerates differences between layers. The slab's free faces can set its gap. The melt's height is fixed by an assumed volume for each oxide, which the added thickness mostly repeats.", "note": "This is one small glass. Its step scatters from glass to glass by 0.6 to 1.2 V, depending on the layer, so only the mean of many is a prediction. A state's shares are as our DFT code divides it among the atoms, and another division would give other shares.", "caution": "Some of these results are doubtful; see the notes after them.", "zero_of_the_shifts": "The blank only adds HfO₂ to HfO₂, which should shift nothing, yet its vacuum step lies 0.26 ± 0.05 V from that of the stack with no layer, for an unknown cause. So the zero of these shifts is unsure by about that much, and those from the blank were mostly more negative than the measured ones.", "threshold_shift_of_all_cells_V": {"mean": -0.532, "standard_error": 0.08, "cells": 127, "mean_from_the_stack_with_no_layer": -0.267}, "r2SCAN": {"vacuum_step_hafnia_less_silica_eV": -1.347, "slab_gap_eV": 4.12, "highest_filled_state_shares": {"O": 0.95, "Si": 0.0, "Hf": 0.03, "Pm": 0.01}, "lowest_empty_state_shares": {"O": 0.39, "Si": 0.0, "Hf": 0.61, "Pm": 0.0}, "threshold_shift_V": -0.018, "largest_force_left_eV_per_angstrom": 0.093, "dopants": {"Pm": {"effective_coordination_number": 5.94, "oxygen_bond_angstrom": 2.388, "share_of_its_oxygens_on_Si": 0.5, "share_of_its_oxygens_on_Hf": 0.47}}, "Si_O_Si_bridges": 41, "oxygens_on_one_Si": 14, "O_O_bonds": 0}, "structure_from_the_learned_potentials": {"cell_angstrom": [10.5, 10.5, 29.0], "elements": "O O O O O Si Si O Si Si Si Si O O O O O O Si O O O Si O Si Si O Si Si O O O O O O Si O O O O Si O O O O Si Si Si O O O Si Si Si O O O O O O O Si O O O Si O O Si Si O O Hf O O O Hf Hf O O O O Hf O O Hf O O Hf O Hf O O O Hf O O O O O Hf Hf O O O O O O O Hf O O O O O O O Hf Hf Hf Hf O O O O O Hf O O Hf Hf O O Hf Hf O O Hf Hf O Hf Hf O O Pm O O Pm O O O O O Pm O O Pm Pm O O Pm Pm Pm O", "tags": "00011101110100101100001110110011101000110001010010101100001001111000111112211211212111211122221112222112222221121112112221112222221211211211122111111111111111111111", "positions_angstrom": [[0.65, 7.372, 8.552], [7.923, 1.244, 8.78], [8.606, 9.774, 5.767], [2.494, 7.648, 12.574], [3.041, 9.473, 10.617], [7.589, 7.122, 9.921], [7.054, 9.508, 6.21], [1.801, 5.516, 13.97], [8.095, 2.824, 9.136], [8.908, 5.415, 11.936], [3.577, 5.791, 7.142], [3.393, 8.964, 12.164], [9.646, 9.429, 8.075], [1.666, 3.479, 5.215], [6.626, 8.146, 10.655], [0.365, 2.667, 7.313], [2.939, 5.391, 11.347], [4.2, 3.448, 10.003], [6.63, 6.561, 6.945], [2.725, 1.775, 6.837], [2.504, 6.864, 6.543], [7.392, 6.573, 8.39], [1.695, 0.758, 12.945], [1.682, 1.035, 11.336], [9.144, 2.586, 12.967], [6.426, 0.661, 8.518], [5.566, 0.897, 9.892], [0.184, 3.609, 10.779], [10.016, 9.482, 6.507], [9.395, 3.806, 5.442], [9.499, 3.003, 9.875], [9.082, 7.734, 10.063], [6.788, 3.192, 10.049], [0.58, 0.2, 6.324], [1.876, 3.769, 19.006], [1.262, 1.297, 7.326], [8.175, 3.65, 7.756], [7.003, 2.709, 5.516], [8.335, 1.406, 12.285], [6.465, 0.373, 14.707], [0.353, 3.848, 6.167], [1.536, 0.612, 8.755], [5.041, 6.431, 7.234], [9.34, 2.491, 14.566], [3.737, 4.37, 6.396], [7.445, 9.68, 15.24], [5.783, 1.675, 5.825], [3.136, 2.977, 5.831], [1.587, 3.627, 10.002], [4.432, 2.27, 5.098], [4.926, 8.779, 12.536], [7.929, 3.869, 6.169], [2.952, 4.522, 9.97], [1.738, 10.392, 10.2], [6.676, 9.743, 7.783], [6.801, 7.912, 6.04], [5.627, 1.62, 7.46], [6.175, 0.134, 5.384], [7.712, 8.834, 13.829], [0.434, 5.36, 6.783], [0.163, 8.031, 6.09], [10.219, 8.48, 9.253], [0.492, 9.362, 10.359], [6.817, 4.369, 19.87], [2.959, 10.202, 13.145], [0.928, 6.899, 6.996], [2.892, 5.455, 8.574], [7.207, 5.324, 6.058], [5.398, 2.485, 10.588], [2.884, 6.042, 12.874], [8.99, 9.909, 15.769], [7.654, 5.785, 10.922], [10.307, 3.091, 18.517], [1.47, 0.336, 21.889], [10.215, 8.442, 23.899], [1.151, 6.273, 17.93], [6.458, 8.05, 18.222], [3.218, 1.753, 22.372], [3.374, 3.277, 16.295], [10.267, 1.644, 20.25], [6.719, 0.383, 23.844], [3.225, 1.138, 19.992], [10.216, 7.002, 22.375], [5.162, 1.492, 18.106], [3.005, 6.95, 16.195], [8.461, 5.62, 19.69], [4.966, 8.116, 22.085], [3.224, 6.414, 20.217], [1.29, 0.218, 19.707], [2.076, 1.865, 14.044], [4.967, 9.589, 23.474], [8.478, 5.588, 21.89], [3.217, 0.384, 23.845], [8.464, 8.114, 22.088], [1.355, 5.544, 16.01], [3.34, 0.191, 16.313], [0.362, 3.805, 16.615], [6.713, 8.442, 23.902], [4.966, 2.867, 22.082], [6.718, 5.632, 23.844], [4.967, 4.339, 23.472], [3.242, 2.529, 18.116], [10.136, 4.39, 19.996], [10.22, 5.633, 23.849], [3.217, 5.634, 23.847], [3.218, 8.444, 23.9], [8.478, 0.336, 21.89], [1.469, 5.586, 21.89], [10.219, 0.382, 23.847], [1.368, 5.602, 19.784], [4.604, 3.872, 18.78], [8.467, 2.865, 22.087], [6.776, 5.92, 14.985], [1.903, 9.122, 18.691], [6.646, 6.898, 20.236], [1.466, 8.114, 22.088], [8.216, 6.983, 18.167], [2.92, 8.874, 16.993], [3.215, 7.004, 22.374], [6.714, 7.003, 22.375], [1.467, 9.589, 23.474], [6.994, 9.655, 19.397], [8.572, 4.263, 18.048], [8.543, 1.761, 18.238], [4.972, 0.34, 21.889], [10.219, 3.192, 23.896], [8.467, 9.588, 23.474], [6.715, 3.193, 23.898], [1.47, 2.865, 22.085], [1.469, 4.338, 23.474], [8.479, 0.475, 19.79], [3.219, 3.192, 23.899], [5.299, 6.438, 17.985], [5.058, 5.551, 19.78], [6.716, 1.755, 22.374], [9.98, 9.732, 19.445], [6.453, 3.539, 16.506], [8.47, 4.338, 23.474], [5.124, 0.213, 19.625], [6.688, 1.578, 20.229], [6.733, 2.981, 18.382], [10.218, 1.751, 22.372], [4.968, 5.589, 21.888], [4.62, 9.128, 18.475], [4.365, 1.502, 14.842], [6.697, 8.789, 16.394], [1.108, 9.092, 16.063], [8.479, 4.574, 15.628], [10.203, 6.519, 15.678], [9.004, 6.607, 12.979], [4.355, 5.88, 13.517], [5.293, 2.049, 12.124], [0.092, 2.842, 12.209], [0.406, 1.067, 15.678], [1.235, 1.439, 18.055], [8.411, 4.092, 12.778], [4.832, 5.305, 15.946], [6.397, 6.947, 12.963], [10.267, 5.153, 11.108], [0.368, 10.5, 13.473], [10.195, 8.126, 17.77], [10.207, 8.307, 14.024], [6.691, 10.442, 12.121], [10.219, 6.866, 20.214]]}, "structure_after_r2SCAN": {"cell_angstrom": [10.5, 10.5, 29.0], "elements": "O O O O O Si Si O Si Si Si Si O O O O O O Si O O O Si O Si Si O Si Si O O O O O O Si O O O O Si O O O O Si Si Si O O O Si Si Si O O O O O O O Si O O O Si O O Si Si O O Hf O O O Hf Hf O O O O Hf O O Hf O O Hf O Hf O O O Hf O O O O O Hf Hf O O O O O O O Hf O O O O O O O Hf Hf Hf Hf O O O O O Hf O O Hf Hf O O Hf Hf O O Hf Hf O Hf Hf O O Pm O O Pm O O O O O Pm O O Pm Pm O O Pm Pm Pm O", "tags": "00011101110100101100001110110011101000110001010010101100001001111000111112211211212111211122221112222112222221121112112221112222221211211211122111111111111111111111", "positions_angstrom": [[0.65, 7.372, 8.552], [7.923, 1.244, 8.78], [8.606, 9.774, 5.767], [2.52, 7.794, 12.44], [3.083, 9.61, 10.567], [7.543, 7.247, 9.877], [7.054, 9.508, 6.21], [1.787, 5.649, 13.755], [8.073, 2.83, 9.134], [8.811, 5.57, 11.868], [3.577, 5.791, 7.142], [3.405, 9.121, 12.115], [9.646, 9.429, 8.075], [1.666, 3.479, 5.215], [6.628, 8.355, 10.548], [0.365, 2.667, 7.313], [2.952, 5.49, 11.25], [4.141, 3.459, 9.947], [6.63, 6.561, 6.945], [2.725, 1.775, 6.837], [2.504, 6.864, 6.543], [7.392, 6.573, 8.39], [1.64, 0.878, 12.856], [1.617, 1.136, 11.256], [9.032, 2.717, 12.895], [6.426, 0.661, 8.518], [5.553, 0.933, 9.882], [0.111, 3.71, 10.755], [10.016, 9.482, 6.507], [9.395, 3.806, 5.442], [9.474, 3.03, 9.852], [9.068, 7.755, 10.041], [6.744, 3.226, 10.008], [0.58, 0.2, 6.324], [1.745, 4.17, 18.603], [1.262, 1.297, 7.326], [8.175, 3.65, 7.756], [7.003, 2.709, 5.516], [8.248, 1.567, 12.145], [6.354, 0.664, 14.4], [0.353, 3.848, 6.167], [1.536, 0.612, 8.755], [5.041, 6.431, 7.234], [9.179, 2.622, 14.496], [3.737, 4.37, 6.396], [7.298, 9.974, 14.982], [5.783, 1.675, 5.825], [3.136, 2.977, 5.831], [1.527, 3.708, 10.008], [4.432, 2.27, 5.098], [4.934, 8.956, 12.499], [7.929, 3.869, 6.169], [2.912, 4.547, 9.946], [1.725, 10.436, 10.19], [6.676, 9.743, 7.783], [6.801, 7.912, 6.04], [5.627, 1.62, 7.46], [6.175, 0.134, 5.384], [7.621, 9.107, 13.584], [0.434, 5.36, 6.783], [0.163, 8.031, 6.09], [10.231, 8.487, 9.256], [0.514, 9.363, 10.361], [6.668, 4.788, 19.477], [2.928, 10.357, 13.078], [0.928, 6.899, 6.996], [2.892, 5.455, 8.574], [7.207, 5.324, 6.058], [5.344, 2.534, 10.536], [2.896, 6.206, 12.724], [8.841, 10.12, 15.559], [7.499, 5.936, 10.921], [10.146, 3.488, 18.134], [1.311, 0.776, 21.478], [10.056, 8.881, 23.488], [1.083, 6.727, 17.592], [6.316, 8.423, 17.894], [3.058, 2.193, 21.962], [3.363, 3.596, 15.903], [10.108, 2.058, 19.853], [6.56, 0.823, 23.433], [3.071, 1.554, 19.578], [10.056, 7.441, 21.965], [5.027, 1.86, 17.693], [2.943, 7.236, 15.851], [8.316, 6.03, 19.292], [4.807, 8.556, 21.674], [3.078, 6.815, 19.826], [1.137, 0.614, 19.306], [1.981, 2.022, 13.92], [4.808, 10.029, 23.063], [8.319, 6.028, 21.479], [3.058, 0.824, 23.434], [8.305, 8.554, 21.677], [1.251, 5.882, 15.712], [3.209, 0.464, 16.055], [0.227, 4.187, 16.282], [6.554, 8.882, 23.491], [4.807, 3.307, 21.671], [6.559, 6.072, 23.434], [4.808, 4.779, 23.062], [3.107, 2.904, 17.727], [9.992, 4.8, 19.607], [10.061, 6.072, 23.438], [3.058, 6.074, 23.436], [3.059, 8.884, 23.489], [8.319, 0.776, 21.479], [1.31, 6.026, 21.479], [10.06, 0.822, 23.436], [1.236, 5.982, 19.399], [4.469, 4.255, 18.376], [8.308, 3.305, 21.676], [6.734, 6.284, 14.817], [1.754, 9.486, 18.392], [6.479, 7.312, 19.844], [1.307, 8.554, 21.678], [8.1, 7.423, 17.818], [2.789, 9.149, 16.7], [3.056, 7.444, 21.964], [6.555, 7.443, 21.965], [1.308, 10.029, 23.064], [6.832, 10.078, 19.015], [8.422, 4.672, 17.667], [8.397, 2.166, 17.836], [4.813, 0.78, 21.478], [10.06, 3.632, 23.486], [8.308, 10.028, 23.064], [6.556, 3.633, 23.487], [1.311, 3.304, 21.674], [1.31, 4.778, 23.063], [8.323, 0.885, 19.38], [3.06, 3.632, 23.488], [5.165, 6.81, 17.601], [4.901, 5.938, 19.376], [6.557, 2.195, 21.963], [9.818, 10.176, 18.964], [6.348, 3.862, 16.11], [8.311, 4.778, 23.063], [4.972, 0.609, 19.228], [6.535, 2.01, 19.824], [6.588, 3.373, 18.0], [10.059, 2.191, 21.962], [4.809, 6.029, 21.477], [4.455, 9.474, 18.184], [4.255, 1.784, 14.619], [6.444, 9.122, 16.058], [0.939, 9.372, 15.815], [8.381, 4.862, 15.31], [10.081, 6.832, 15.404], [8.912, 6.788, 12.876], [4.385, 6.063, 13.34], [5.191, 2.121, 12.079], [0.009, 2.984, 12.2], [0.286, 1.238, 15.453], [1.083, 1.824, 17.65], [8.33, 4.254, 12.742], [4.777, 5.612, 15.656], [6.377, 7.186, 12.823], [10.136, 5.252, 11.009], [0.291, 10.645, 13.339], [10.104, 8.456, 17.504], [9.944, 8.592, 13.918], [6.586, 10.632, 12.032], [10.08, 7.288, 19.805]]}, "notes_on_the_results": {"known_limit": "Where our DFT code holds a lanthanide's 4f shell in the core, it uses pslibrary's PAW files with an added f projector. That projector was set by agreement with VASP, so a repeat in VASP isn't wholly independent. "}, "run_times": ["melt and quench of 2 cells with the learned potential PET-MAD, 64 runs (164 atoms): 2,072 to 5,028 s each on 4 vCPUs (AMD EPYC, Intel Xeon).", "r²SCAN relaxation in our DFT code, 128 runs (164 atoms): 156 to 1,005 s each on 16 vCPUs (AMD EPYC, Intel Xeon).", "HSE06 single point in our DFT code, 4 runs (164 atoms): 430 to 716 s each on 16 vCPUs (AMD EPYC, Intel Xeon)."]}